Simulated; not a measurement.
{"formula": "CsCaCuF6", "space_group": "Imma", "property": "refractive index and optical absorption", "method": {"name": "r²SCAN by independent particles, moved to HSE06's gap, without excitons, local fields, phonons or spin–orbit coupling", "program": "dft", "known_error": "We have no test on magnets, and in our tests on 54 other crystals with direct gaps over 1.2 eV, it missed the refractive index measured below the gap by 3% on average."}, "notes": ["The onsets share the error of HSE06's gap. In our tests on 44 magnetic insulators of 3d metals, HSE06 missed the measured gap, mostly an edge of absorption, by 0.7 eV on average, and was usually too wide.", "Coordinates of k are in the reciprocal axes of the conventional cell.", "The remaining notes are on the crystal's structure and ground state.", "r²SCAN can choose the wrong magnetic order, or give one to a crystal that really has none."], "caution": "Some of these results are doubtful; see the notes after them.", "values": {"refractive_index_at_long_wavelengths": 1.59, "electronic_permittivity": 2.52, "refractive_index_at_589_nm": 1.63, "refractive_index_at_589_nm_by_polarisation": {"along a": 1.7, "along b": 1.58, "along c": 1.6}, "birefringence_at_long_wavelengths": 0.089, "birefringence_at_589_nm": 0.12, "abbe_number": 18, "onset_of_direct_absorption_at_1_per_μm_eV": 3.78, "onset_above_band_gap_eV": 0.01, "onset_of_direct_absorption_at_10_per_μm_eV": 4.25, "direct_absorption_at_589_nm_per_μm": 0, "efficiency_of_an_ideal_solar_cell_0.5_μm_thick_by_direct_absorption_percent": 0.3}, "structure": {"cell": {"a": 7.486, "b": 7.795, "c": 10.149}, "sites": [["Cs", "4e", 0, 0.25, 0.6026], ["Ca", "4a", 0, 0, 0], ["Cu", "4c", 0.25, 0.25, 0.25], ["F", "4e", 0, 0.25, 0.2358], ["F", "4e", 0, 0.25, 0.8996], ["F", "16j", 0.2517, 0.0799, 0.1191]], "relaxed_in": "r²SCAN", "starting_structure": "a calculated one from the Alexandria database"}, "ground_state": {"method": "r²SCAN", "program": "dft", "energy_above_hull_meV_per_atom": 5, "magnetic_order": "antiferromagnetic"}, "notes_on_the_results": {"notes": ["Every transition is moved up by 2.14 eV, which makes the least direct gap 3.77 eV, as in HSE06. That is also its band gap, to within 0.02 eV.", "The transition across r²SCAN's least direct gap, at the zone-boundary point k = (0.5, 0, 0.5), is weak: its Kane energy 2|p|²/m is 0.01 eV, as a mean over polarisations (0.00 along a, 0.03 along b and 0.00 along c). No transition at that point up to 3.0 eV higher has a mean Kane energy of 1 eV.", "Some polarisation reaches 1 per μm at 3.77 eV, and at 4.29 eV all of them do, a spread of 0.52 eV. By axis, it is first reached at 4.21 eV along a, 3.78 eV along b and 3.77 eV along c. In between, the strongest absorption falls back to 0.07 per μm, at 4.18 eV.", "Up to 11 eV, the mean ε₂, smoothed by 0.1 eV, has 5 peaks, of which the lowest in energy and the most prominent are 3.9 at 4.4 eV, 1.7 at 5.4 eV, 1.6 at 6.9 eV and 0.27 at 8.6 eV.", "The shift exceeds the gap that it corrects, so the strength of the absorption near the edge is uncertain. Where that absorption is strong, the index is uncertain too, even at long wavelengths. In a magnet one shift for all transitions is crude, and those within an ion's own shell, which colour many such crystals, are missing.", "The remaining notes are on the crystal's structure and ground state.", "Without a U, the gap in r²SCAN of a compound with moments on an open d shell can be several times too narrow."]}, "run_times": {"this_property": ["HSE06 single point with band energies (18 atoms, 3×3×3 k-mesh, bands at 7 k-points, spin-polarised): 52 s on 16 vCPUs (Intel Xeon).", "r²SCAN single point with independent-particle optics (18 atoms, 5×5×5 k-mesh, 151 bands, k·p interpolation between the k-points, spin-polarised): 74 s on 16 vCPUs (Intel Xeon).", "r²SCAN single point with independent-particle optics (18 atoms, 5×5×5 k-mesh, 1 k-point for the optics, 38 empty bands, spin-polarised): 61 s on 16 vCPUs (Intel Xeon).", "Together these used 50 vCPU-minutes."]}}